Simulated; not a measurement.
{"formula": "PaS2I", "space_group": "Pmmn", "property": "refractive index and optical absorption", "method": {"name": "r²SCAN with spin–orbit coupling, by independent particles, with the shift that would give HSE06's gap without the coupling, and without excitons, local fields or phonons", "program": "dft", "known_error": "In our tests it missed 15 measured gaps of compounds of Tl, Pb or Bi by 0.4 eV on average, mostly too low, and eight refractive indices were 4% too high."}, "notes": ["Each transition is smeared by 0.1 eV, which limits how well an onset is placed.", "The remaining notes are on the crystal's structure and ground state.", "Few compounds of Pa have been made, so a missing competing phase is likelier than usual.", "The ground state's two gaps alone don't show whether spin–orbit coupling has inverted the bands.", "With spin–orbit coupling a gap in r²SCAN+rVV10 is usually too narrow, unless the bands are inverted, so it needn't be nearer the real one than the gap without."], "caution": "The crystal's structure or ground state is in some doubt; see the notes after the results.", "values": {"refractive_index_at_long_wavelengths": 2.77, "electronic_permittivity": 7.68, "refractive_index_at_589_nm": 3.38, "refractive_index_at_589_nm_by_polarisation": {"along a": 3.3, "along b": 3.27, "along c": 3.56}, "birefringence_at_long_wavelengths": 0.203, "birefringence_at_589_nm": 0.289, "abbe_number": null, "onset_of_direct_absorption_at_1_per_μm_eV": 1.68, "onset_above_band_gap_eV": 0.42, "onset_of_direct_absorption_at_10_per_μm_eV": 2.14, "direct_absorption_at_589_nm_per_μm": 9.4, "efficiency_of_an_ideal_solar_cell_0.5_μm_thick_by_direct_absorption_percent": 24.3}, "structure": {"origin_choice": 2, "cell": {"a": 4.202, "b": 6.655, "c": 8.534}, "sites": [["Pa", "2a", 0.25, 0.25, 0.1068], ["S", "4e", 0.25, 0.4993, 0.852], ["I", "2a", 0.25, 0.25, 0.4481]], "relaxed_in": "r²SCAN+rVV10", "starting_structure": "a calculated one from the Alexandria database"}, "ground_state": {"method": "r²SCAN+rVV10", "program": "dft", "energy_above_hull_meV_per_atom": 0, "magnetic_order": "none"}, "notes_on_the_results": {"notes": ["Every transition is moved up by 0.76 eV, which without the coupling would make the least direct gap 1.72 eV, as in HSE06. The coupling narrows r²SCAN's least direct gap by 0.33 eV, to 0.64 eV, which the shift makes 1.39 eV. It narrows r²SCAN's band gap by 0.29 eV, and the same change turns the 1.55 eV in HSE06 into 1.26 eV.", "Some polarisation reaches 1 per μm at 1.48 eV, and at 1.74 eV all of them do, a spread of 0.26 eV. By axis, it is first reached at 1.48 eV along a, 1.74 eV along b and 1.51 eV along c.", "Up to 8 eV, the mean ε₂, smoothed by 0.1 eV, has peaks of 7.1 at 3.2 eV and 4.8 at 6.2 eV.", "Light of 589 nm lies above the direct gap, so the index there is the real part of a complex one, which we haven't tested and which can change fast with the wavelength. The mean index doesn't rise from 656 nm to 486, where it is 3.31 and 3.30, so it has no Abbe number.", "Sunlight (AM1.5G) offers 37.3 mA/cm² above the band gap of 1.26 eV, of which a film 500 nm thick on a mirror, with no reflection at its front, absorbs 27.7 by direct transitions. With only the radiative loss of a perfect absorber with that gap, a film's efficiency would be 24.3%. That is as uncertain as the absorption near the edge.", "Without the coupling, by the same functional and shift, absorption would reach 1 per μm at 1.81 eV, which is 0.26 eV above its band gap of 1.55 eV; the spread between polarisations would be 0.17 eV; at 589 nm the absorption would be 5.9 per μm and the index 3.45; a film's efficiency would be 22.5%.", "Local fields would lower the index and the absorption most for light polarised perpendicular to its layers. In our tests on four layered semiconductors, that index less the one within the layers was 0.2 to 0.6 too high, so a large birefringence may be half the real one, and a small one many times too small or of the wrong sign. The shift exceeds the unshifted direct gap with the coupling, so the strength of the absorption near the edge is uncertain. r²SCAN misplaces the f levels of Pa, so the transitions from or to them are unreliable.", "The remaining notes are on the crystal's structure and ground state.", "The crystal's relaxation moved far from the starting structure.", "At its size, the gap in r²SCAN+rVV10 is typically 20 to 40% too narrow, by our tests, and can be under half the real one."]}, "run_times": {"this_property": ["r²SCAN single point, 2 runs (8 atoms): 8 s (54 k-points) and 21 s (168 k-points) on 4 vCPUs (Intel Xeon).", "r²SCAN single point with band energies (8 atoms, 96 k-points, bands at 118 k-points): 18 s on 16 vCPUs (Intel Xeon).", "r²SCAN single point with band energies, 2 runs (8 atoms, 96 k-points): 13 s (bands at 17 k-points) and 27 s (bands at 38 k-points) on 4 vCPUs (Intel Xeon).", "HSE06 single point with band energies (8 atoms, 72 k-points, bands at 6 k-points): 99 s on 16 vCPUs (AMD EPYC).", "r²SCAN+SOC single point with band energies (8 atoms, 60 k-points, with a search for the band edges over many further k-points): 11 s on 16 vCPUs (AMD EPYC).", "r²SCAN+SOC ground state and band symmetries (8 atoms, 96 k-points): 2.4 min on 16 vCPUs (Intel Xeon).", "r²SCAN+SOC single point with independent-particle optics (8 atoms, 128 k-points, 3,456-point k-mesh for the optics, 134 empty bands): 26 min on 32 vCPUs (Intel Xeon).", "r²SCAN single point with independent-particle optics (8 atoms, 128 k-points, 3,456-point k-mesh for the optics, 109 bands): 44 s on 16 vCPUs (AMD EPYC).", "r²SCAN single point with independent-particle optics (8 atoms, 140 k-points, 70-point k-mesh for the optics, 109 bands, k·p interpolation between the k-points): 56 s on 4 vCPUs (AMD EPYC).", "Together these used 16 vCPU-hours."]}}